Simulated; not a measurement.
{"formula": "BeSiAsP", "space_group": "Cc", "property": "surface energy and band edges", "of": {"face": "(1 1 0)", "terminations": ["half a plane of As, with Be at 0.66 Å beneath it as cut", "half a plane of As, with Be at 0.59 Å beneath it as cut"]}, "method": {"name": "r²SCAN on a slab, with HSE06 for the band edges that are marked so", "program": "dft", "known_error": "In our tests on ten faces, ionisation energies were on average 0.4 eV off in HSE06 and 0.8 in r²SCAN, and up to 1.1 and 1.7 too low (MgO), and seven faces' affinities 0.3 and 0.4 eV off on average, and up to 0.9 and 1.2; the surface energy is untested."}, "notes": ["The band edges are the crystal's own, and leave out the face's states in the gap, which either side may hold.", "The cut leaves half of one plane on each side, and a face that ends in a whole plane can have very different values.", "The cut breaks 6.6 Be–As (2.25 to 2.26 Å), 3.3 Be–P (2.18 Å) and 3.3 Si–As (2.35 Å) bonds per nm², for the two new faces together.", "The slab's two sides differ, so its energy and stress are their means, and any pair of numbers is in the order of the terminations.", "The slab is bare and stoichiometric. A learned potential (PET-OMat) chose its cut and starting positions, from which r²SCAN relaxed it, with its middle held. A reconstruction may have been missed.", "The remaining notes are on the crystal's structure and ground state.", "The gap in r²SCAN is typically 20 to 30% too narrow, by our tests."], "caution": "Some of these results are doubtful; see the notes after them.", "values": {"mean_surface_energy_J_per_m2": 1.22, "ionisation_energy_eV": [5.09, 4.95], "electron_affinity_eV": [3.75, 3.6], "ionisation_energy_hse06_eV": [5.31, 5.15], "electron_affinity_hse06_eV": [3.6, 3.45], "empty_surface_states_below_conduction_bottom_eV": 0.76, "mean_tensile_surface_stress_averaged_over_directions_N_per_m": 3.0, "outer_atoms_move_out_from_slab_middle_A": [{"As": -0.12}, {"As": -0.04}]}, "structure": {"cell": {"a": 7.39, "b": 7.39, "c": 6.372, "beta": 125.22}, "sites": [["Be", "4a", 0, 0.133, 0], ["Si", "4a", 0.0134, 0.3807, 0.4999], ["As", "4a", 0.1241, 0.1164, 0.7501], ["P", "4a", 0.1392, 0.3685, 0.2499]], "relaxed_in": "r²SCAN", "starting_structure": "a calculated one from the Open Quantum Materials Database", "slab": {"atoms": 80, "thickness_A": 23.4, "surface_cell": {"a": 6.37, "b": 9.77, "gamma": 102.5}}}, "ground_state": {"method": "r²SCAN", "program": "dft", "energy_above_hull_meV_per_atom": 4, "magnetic_order": "none"}, "notes_on_the_results": {"notes": ["Relaxing forms new Be–Si bonds of 2.42 Å.", "It moves Be atoms by up to 1.0 Å, so the values are of a face that has rearranged, and may no longer end as it was cut.", "Another cut of this face gives 1.39 J/m², as the mean of its two sides.", "Another cut of this face gives 1.35 J/m², as the mean of its two sides."]}, "run_times": {"this_property": ["The learned potential PET-OMat, first guess at the structure, which DFT may not use (8 atoms): 8 s on 4 vCPUs (AMD EPYC).", "The learned potential PET-OMat, screening and relaxations of candidate slabs, 3 runs (at most 128 atoms): from 40 s (1 face) to 4.5 min (14 faces) on 16 vCPUs, summing to 6.4 min.", "r²SCAN relaxation in a fixed cell, 16 runs (cell with vacuum): from 13 s (24 atoms, 9 k-points, 6 steps) to 3.6 min (80 atoms, 28 k-points, 5 steps) on 16 vCPUs (AMD EPYC), summing to 15 min.", "r²SCAN single point, 10 runs: from 9 s (8 atoms, 80 k-points) to 35 s (24 atoms, 16 k-points, cell with vacuum) on 4 vCPUs (AMD EPYC), summing to 3.0 min.", "r²SCAN single point, 34 runs: from 10 s (16 atoms, 72 k-points) to 4.5 min (80 atoms, 55 k-points, cell with vacuum) on 16 vCPUs (AMD EPYC), summing to 34 min.", "r²SCAN single point with band energies, 5 runs (cell with vacuum): from 51 s (40 atoms, 16 k-points, bands at 20 k-points) to 3.8 min (80 atoms, 15 k-points, bands at 17 k-points) on 16 vCPUs (AMD EPYC), summing to 8.7 min.", "r²SCAN single point with band energies, 2 runs (8 atoms, bands at 1 k-point): 7 s (60 k-points) and 9 s (5×5×5 k-mesh) on 4 vCPUs (AMD EPYC).", "HSE06 single point with band energies, 2 runs (8 atoms, 5×5×5 k-mesh): 16 s (bands at 2 k-points) and 34 s (bands at 1 k-point) on 16 vCPUs (AMD EPYC).", "HSE06 single point, 7 runs (cell with vacuum): from 72 s (24 atoms, 4 k-points) to 28 min (48 atoms, 8 k-points) on 16 vCPUs (AMD EPYC), summing to 82 min.", "Together these used 39 vCPU-hours.", "These runs were for 8 cuts of its faces together."]}}